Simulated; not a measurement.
{"formula": "ScPdAl", "space_group": "P-62m", "property": "Bader charges", "method": {"name": "r²SCAN, with Bader's analysis of the density", "program": "our DFT code", "known_error": "In our tests on over 100 crystals, our DFT code's and VASP's mean charges of an element differed by 0.01 e in the median, and by about 0.3 e at most, in perchlorates, where our DFT code's match a calculation with all the electrons."}, "notes": ["Sites are numbered by element in the order of the structure's list, and are given only where an element's atoms differ by 0.05 e or more.", "A Bader charge is not an oxidation state: in a salt it's usually smaller, and in an alloy it also counts how the atoms share the space.", "Our own script averages the atoms' charges, and gives any maximum of the density on a bond between two like atoms of a non-metal or metalloid to those atoms.", "Electrons between the atoms, as in an electride, count as an atom's unless the density has a maximum there."], "caution": "The crystal's structure or ground state is in some doubt; see the notes after the results.", "values": {"mean_charges_e": {"Sc": 1.58, "Pd": -2.44, "Al": 0.85}, "charges_of_unlike_sites_e": {"Pd1": -2.89, "Pd2": -2.21}, "mean_basin_volumes_Å3": {"Sc": 11.1, "Pd": 28.2, "Al": 13.1}}, "structure": {"cell": {"a": 7.304, "c": 3.406}, "sites": [["Sc", "3f", 0.4043, 0, 0], ["Pd", "1a", 0, 0, 0], ["Pd", "2d", "1/3", "2/3", 0.5], ["Al", "3g", 0.7374, 0, 0.5]], "relaxed_in": "r²SCAN", "starting_structure": "a calculated one from the Open Quantum Materials Database"}, "ground_state": {"method": "r²SCAN", "program": "our DFT code", "energy_above_hull_meV_per_atom": 16, "magnetic_order": "none"}, "notes_on_the_results": {"notes": ["The remaining notes are on the crystal's structure and ground state.", "The crystal lies 16 meV per atom above another structure of this formula, one built by analogy with a form of ScPdGa, in space group Pnma."]}, "run_times": {"this_property": ["Our DFT code, r²SCAN single point with Bader charges (9 atoms, 686 k-points): 24 s on 4 vCPUs (AMD EPYC)."]}}